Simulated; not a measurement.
{"formula": "HfSe2", "space_group": "P-3m1", "property": "point defect", "of": {"defect": "Nb on Hf's site"}, "method": {"name": "HSE06 supercell at one k-point, with the atoms relaxed from where r²SCAN+rVV10 left them after a search in PBEsol, and corrected for its size, with r²SCAN+rVV10's changes of energy in a larger supercell of 108 atoms", "program": "VASP 6.6.1, with our DFT code for the band gap and the permittivities, our DFT code for the step to the valence-band top and the gap's change on relaxing, and pydefect 0.10.1 for the correction", "known_error": "Twenty donors' levels were 0.13 eV from measured ones on average, but the eight deeper than 0.1 eV were 0.3 off and the worst 1.2; those tests had no larger supercell and no relaxation in the hybrid. Any check of this hybrid's levels against measurement, here or in the notes, used r²SCAN's step from the supercell's highest filled level to the valence-band top. None was repeated with the hybrid's own step, which is used here. That step is calculated in our DFT code, and is taken to be the same in VASP. VASP's relaxation of the perfect crystal in the hybrid isn't borne out by our DFT code, in which it raises the energy by 0.3 meV per atom, so its effect on the band edges is unsure."}, "notes": ["Charges from +1 to −1 were calculated, in a supercell of 54 atoms whose images lie 11.3 Å apart. There, at one mean-value k-point, away from Γ, VASP relaxed nine defect structures with PBEsol, and then, with r²SCAN+rVV10, the best at each charge that the defect held. A relaxation stops, often at its first step in the second functional, once it is predicted to gain under 4 meV more in the first or 8 meV in the second, and that gain is counted. One that runs out of steps may have up to 50 meV left. The size correction (after Kumagai and Oba) uses a static permittivity of 6 to 44 by axis.", "Where Nb has a partly filled d or f shell, its levels are less sure, since its starting structures and spins are r²SCAN's, and a hybrid too can misplace such a shell.", "Each charge's spin was chosen in PBEsol, at a k-point that splits degenerate levels, so a higher one may be the true one. Only the nearest neighbours are listed, so longer bonds may be left out.", "The remaining notes are on the crystal's structure and ground state.", "With spin–orbit coupling a gap in r²SCAN+rVV10 is usually too narrow, so it needn't be nearer the real one than the gap without."], "caution": "The crystal's structure or ground state is in some doubt; see the notes after the results.", "values": {"host_band_gap_eV": 1.18, "stable_charges": [1, 0, -1], "transition_levels": [{"charges": "+1/0", "above_valence_band_eV": 0.41, "below_conduction_band_eV": 0.77}, {"charges": "0/-1", "above_valence_band_eV": 0.86, "below_conduction_band_eV": 0.32}], "capture_of_a_carrier": {"charge_before": 1, "captures": "electron", "zero_phonon_line_eV": 0.77, "relaxation_energy_eV": 0.31, "mean_phonon_energy_meV": 21, "huang_rhys_factor": 14.5, "classical_barrier_to_nonradiative_capture_eV": 0.17, "emission_peak_if_radiative_eV": 0.46, "emission_width_at_300_K_eV": 0.31}}, "structure": {"cell": {"a": 3.752, "c": 6.207}, "sites": [["Hf", "1a", 0, 0, 0], ["Se", "2d", "1/3", "2/3", 0.2511]], "relaxed_in": "r²SCAN+rVV10", "starting_structure": "a calculated one from the Materials Project"}, "ground_state": {"method": "r²SCAN+rVV10", "program": "our DFT code", "energy_above_hull_meV_per_atom": 0, "magnetic_order": "none"}, "notes_on_the_results": {"notes": ["VASP then relaxed the perfect cell and four of the defect's structures in HSE06, on the same lattice but without dispersion forces. The perfect cell's atoms moved by up to 0.01 Å, which gained 0.02 eV, and the defect's structures were given the same moves beforehand. The valence-band top is the perfect cell's highest level, moved by HSE06's own step from its k-point to the true top. The gap of 1.18 eV is HSE06's by our DFT code on r²SCAN's structure, plus the 0.02 eV by which relaxing widened it in the crystal's own cell. These values leave out spin–orbit coupling, which narrows the ground state's gap by 0.18 eV. The step from the perfect cell's highest filled level to the valence-band top is 0.29 eV, by two HSE06 runs in our DFT code: the relaxed perfect supercell at its one k-point, and the crystal's own cell on a k-mesh, with its atoms given that part of the supercell's moves which keeps the crystal's symmetry. Having only one k-point shifts that level, usually downwards through the exact exchange, and counting the step from it cancels that error.", "With r²SCAN+rVV10, VASP also relaxed the states that are stable or nearly so in a larger supercell, of 108 atoms whose images lie 14.4 Å apart, and corrected them likewise. That changed their energies by −0.04 eV at +1, +0.02 eV at 0 and +0.01 eV at −1. HSE06 wasn't run in that cell, and its energies at those charges are given the same changes.", "As the Fermi level rises through the gap, the defect's charge goes from +1 to 0, then −1. (+1/0) lies 0.41 eV above the valence-band top and 0.77 eV below the conduction-band bottom. (0/−1) lies 0.86 eV above the valence-band top and 0.32 eV below the conduction-band bottom.", "Counting from the valence-band top, the study from r²SCAN+rVV10's energies, in HSE06's gap of 1.16 eV on r²SCAN's structure, has (+1/0) at 0.50 eV; (0/−1) at 0.81 eV.", "At a charge of +1, it has 6 Se at 2.58 to 2.61 Å, where Hf had 6 Se at 2.66 Å. At a charge of 0, with one unpaired electron and 83% of the atoms' spin on one Nb, it has 6 Se at 2.59 to 2.65 Å, where Hf had 6 Se at 2.66 Å. At a charge of −1, with two unpaired electrons and 80% of the atoms' spin on one Nb, it has 6 Se at 2.65 to 2.70 Å, where Hf had 6 Se at 2.66 Å.", "The defect's own relaxation in HSE06 gained 0.00 eV at +1, 0.02 eV at 0 and 0.01 eV at −1.", "At a charge of +1 the defect can capture an electron from the conduction-band bottom, which frees 0.77 eV. The atoms then move, by 1.9 amu^½ Å in mass-weighted distance, and give 0.31 eV to phonons, so the emission peaks at 0.46 eV. Of that relaxation, 0.17 eV is the correction for the cell's size, mostly for the ions' polarisation beyond it. The motion and its forces are only those within the cell. By the forces that set off that motion, the phonons' mean energy is 21 meV, and so the Huang–Rhys factor is 14. That makes the band 0.19 eV wide at half its height in the cold, and 0.31 eV at 300 K. The two states' parabolas cross 0.17 eV up, which is the classical barrier to capture without light. Any error in HSE06's gap passes into these energies. Stiff modes rule the phonons' mean energy, so the Huang–Rhys factor is a lower bound. In our one test, HSE06 put the emission of C in GaN 0.6 eV too low.", "The remaining notes are on the crystal's structure and ground state.", "At its size, the gap in r²SCAN+rVV10 is typically 20 to 40% too narrow, by our tests, and can be under half the real one."]}, "run_times": {"this_property": ["Our DFT code, r²SCAN single point, 2 runs (3 atoms): 5 s (144 k-points) and 8 s (600 k-points) on 4 vCPUs (AMD EPYC).", "Our DFT code, r²SCAN single point with band energies, 4 runs (3 atoms): from 5 s (320 k-points, bands at 15 k-points) to 7 s (320 k-points, bands at 207 k-points) on 4 vCPUs (AMD EPYC), summing to 23 s.", "Our DFT code, HSE06 single point with band energies (3 atoms, 243 k-points, bands at 4 k-points): 40 s on 16 vCPUs (AMD EPYC).", "Our DFT code, r²SCAN DFPT Γ-point phonons, permittivity and Born charges with their ground state (3 atoms, 243 k-points, 1,125-point k-mesh for the density and further k-points of its own for the field's response): 58 s on 4 vCPUs (AMD EPYC).", "pydefect, finite-size charge corrections, 20 runs: 2 to 4 s each on 4 vCPUs, summing to 52 s.", "Our DFT code, HSE06 single point of the perfect supercell for the step to the valence-band top (54 atoms, 1 k-point): 33 s on 16 vCPUs (Intel Xeon).", "Our DFT code, HSE06 single point with band edges, on the relaxed atoms, for the step to the valence-band top (3 atoms, 256 k-points): 12 s on 16 vCPUs (Intel Xeon).", "Our DFT code, HSE06 single point with band edges for the step to the valence-band top (3 atoms, 256 k-points): 10 s on 16 vCPUs (Intel Xeon).", "Its runs, timed or not, include those on the perfect crystal, and the semilocal search for the defect's structures."]}}